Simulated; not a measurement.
{"formula": "BiCdO2Cl", "space_group": "P2_1/m", "property": "relaxed structure and ground state", "method": {"name": "HSEsol", "program": "dft", "in_general": "The crystal is relaxed with density functional theory in a plane-wave PAW code, using HSEsol, a hybrid of PBEsol with a quarter of exact exchange at short range, with spin. DFT starts from a learned potential's guess (PET-MAD or PET-OMat) where that lies near the starting structure, and from the starting structure too where the guess goes far. A few collinear magnetic orders are tried wherever a moment survives, and the relaxation keeps the starting symmetry unless such an order lowers it. All this is at 0 K, for perfectly ordered crystals, without zero-point energy, spin–orbit coupling, a Hubbard U or long-range dispersion forces. Here r²SCAN relaxes each crystal first and searches its magnetic orders. HSEsol then relaxes it again on a coarser k-mesh, and its energy is corrected to the usual mesh by the change that r²SCAN shows between the two. In HSE06, where we tested it, that leaves an error of about 2 meV per atom in an insulator, and up to 20 in a metal. Where both functionals give a crystal no moments and a gap of over 0.15 eV, and r²SCAN shows that the coarser mesh displaces its structure, that is corrected in the same way.", "caveats": ["Spin–orbit coupling, which is left out, may narrow this gap. In our tests on 266 insulators with bismuth, pooled over methods from PBE and r²SCAN to hybrids and G₀W₀, it took 0.45 eV off the gap in the median, and up to 1.7.", "HSEsol keeps HSE06's screening length, which HSE06's authors chose partly by its agreement with 13 solids' measured band gaps, and this crystal may have been among them."]}, "values": {"volume_Å3_per_atom": 18.43, "density_g_per_cm3": 7.01, "formation_energy_eV_per_atom": -1.256, "band_gap_eV": 4.1, "least_direct_gap_eV": 4.28, "magnetic_order": "none"}, "structure": {"cell": {"a": 6.053, "b": 4.11, "c": 7.522, "beta": 99.99}, "sites": [["Bi", "2e", 0.1901, 0.25, 0.4021], ["Cd", "2e", 0.1577, 0.25, 0.9027], ["O", "2e", 0.9565, 0.25, 0.593], ["O", "2e", 0.9912, 0.25, 0.1465], ["Cl", "2e", 0.5373, 0.25, 0.8126]], "relaxed_in": "HSEsol", "starting_structure": "a measured one from the Crystallography Open Database", "before_relaxation": {"space_group": "P2_1/m", "cell": {"a": 6.059, "b": 4.14, "c": 7.588, "beta": 101.53}, "sites": [["Bi", "2e", 0.1899, 0.25, 0.4046], ["Cd", "2e", 0.1637, 0.25, 0.9092], ["O", "2e", 0.945, 0.25, 0.6], ["O", "2e", 0.987, 0.25, 0.136], ["Cl", "2e", 0.536, 0.25, 0.8182]]}}, "measured": ["Measured at 293 K: a = 6.059 Å, b = 4.140 Å, c = 7.588 Å and β = 101.53° (Kirik et al., Acta Crystallographica C, 2001; COD 2012362). The relaxed volume is 1.2% smaller. In the measured cell, the relaxed fractional coordinates put every atom within 0.10 Å of its measured place."], "notes_on_the_results": {"notes": ["Relaxed BiCdO₂Cl: space group P2_1/m, 10 atoms in the primitive cell, 18.43 Å³ per atom, 7.01 g/cm³", "Neighbours: Bi has 4 O (1 at 2.08, 1 at 2.18 and 2 at 2.24 Å) and 2 Cl at 3.24 Å [1 more Cl at 3.42 Å]. Cd has 4 O (1 at 2.24, 2 at 2.25 and 1 at 2.43 Å) and 3 Cl (1 at 2.51 and 2 at 3.29 Å) [1 more Cl at 3.70 Å]. O1 has 3 Bi (1 at 2.18 and 2 at 2.24 Å) and 1 Cd at 2.43 Å. O2 has 1 Bi at 2.08 Å and 3 Cd (1 at 2.24 and 2 at 2.25 Å). Cl has 3 Cd (1 at 2.51 and 2 at 3.29 Å) and 2 Bi at 3.24 Å. The shortest Cd–Cd distance is 3.31 Å, Bi–Cd 3.50 Å and Bi–Bi 3.59 Å.", "The strongest bonds, judged by their lengths, form layers, but the longer bonds between those, of which the shortest is Bi–Cl at 3.24 Å, add up to enough for the network to count as three-dimensional. They wouldn't if all were about 0.1 Å longer, so calling it three-dimensional says little about how firmly the layers hold.", "Formation energy: −1.256 eV per atom, from rhombohedral Bi (space group R-3m), hcp Cd (space group P6_3/mmc), O₂ molecules and Cl₂ molecules.", "Magnetism: no moments.", "r²SCAN had relaxed the crystal to 19.01 Å³ per atom.", "Band gap (HSEsol): 4.10 eV, indirect, from a point near k = (0.28, 0, 0.29) to the zone-boundary point k = (0, 0, 0.5). The least direct gap is 4.28 eV, at the zone-boundary point k = (0, 0, 0.5). Spin–orbit coupling, which is left out, may narrow this gap. In our tests on 266 insulators with bismuth, pooled over methods from PBE and r²SCAN to hybrids and G₀W₀, it took 0.45 eV off the gap in the median, and up to 1.7. On this structure r²SCAN's gap is 3.53 eV, and its least direct gap is 3.68 eV. Here k is in the reciprocal axes of the conventional cell."]}, "run_times": {"this_calculation": ["r²SCAN single point, 3 runs (10 atoms): from 5 s (18 k-points) to 14 s (200 k-points) on 4 vCPUs (Intel Xeon), summing to 29 s.", "r²SCAN relaxation (10 atoms, 48 k-points, 7 steps): 14 s on 4 vCPUs (Intel Xeon).", "r²SCAN relaxation (10 atoms, 200 k-points, 2 steps): 6 s on 16 vCPUs (AMD EPYC).", "HSEsol relaxation (10 atoms, 18 k-points, 8 steps): 3.1 min on 16 vCPUs (Intel Xeon).", "r²SCAN single point with band energies (10 atoms, 48 k-points, bands at 121 k-points): 5 s on 16 vCPUs (AMD EPYC).", "r²SCAN single point with band energies, 2 runs (10 atoms, 48 k-points): 7 s (bands at 20 k-points) and 8 s (bands at 32 k-points) on 4 vCPUs (Intel Xeon).", "HSEsol single point with band energies (10 atoms, 45 k-points, bands at 5 k-points): 63 s on 16 vCPUs (AMD EPYC).", "Together these used 73 vCPU-minutes."]}}